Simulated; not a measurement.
{"formula": "Ca4SbPO", "space_group": "I4mm", "property": "dielectric response", "method": {"name": "r²SCAN perturbation theory, at 0 K", "program": "dft", "known_error": "In our tests against measurements, in r²SCAN, electronic permittivities of main-group and closed-shell compounds were typically 4% too high (65 crystals), and static ones under 20 were 4% off (85, mostly measured at room temperature)."}, "notes": ["The indices and the reflectance, at normal incidence, hold well below the gap and above the vibrations, and the polarisability is by Clausius and Mossotti's relation. A single permittivity is a mean over directions, and the single index and the reflectance follow from the mean electronic permittivity. The principal indices are listed lowest first, and the birefringence is their spread.", "Tensors have x along a and y in the plane of a and b, and a Born tensor is that of the atom at its site's listed position, with a row for each direction of the field. An element's sites are numbered in the structure's order.", "The listed frequencies are harmonic, at Γ and transverse, with each degenerate set given once. Stability away from Γ wasn't calculated.", "The static permittivity is for a cell that keeps its shape, so it leaves out any part from a piezoelectric strain.", "The values leave out spin–orbit coupling.", "The remaining notes are on the crystal's structure and ground state.", "The gap in r²SCAN is typically 20 to 30% too narrow, by our tests.", "With spin–orbit coupling a gap in r²SCAN is usually too narrow, so it needn't be nearer the real one than the gap without."], "caution": "Some of these results are doubtful; see the notes after them.", "structure": {"cell": {"a": 4.565, "c": 16.026}, "sites": [["Ca", "2a", 0, 0, 0], ["Ca", "2a", 0, 0, 0.3506], ["Ca", "4b", 0, 0.5, 0.1572], ["Sb", "2a", 0, 0, 0.8033], ["P", "2a", 0, 0, 0.5309], ["O", "2a", 0, 0, 0.1444]], "relaxed_in": "r²SCAN", "starting_structure": "a calculated one from the Open Quantum Materials Database"}, "values": {"static_permittivity": 19.9, "electronic_permittivity": 7.01, "ionic_permittivity": 12.9, "refractive_index": 2.65, "principal_refractive_indices": [2.598, 2.672, 2.672], "birefringence": 0.074, "reflectance_below_the_gap": 0.204, "electronic_polarisability_Å3_per_formula_unit": 26.6, "static_permittivity_tensor": [[22.6, 0, 0], [0, 22.6, 0], [0, 0, 14.5]], "electronic_permittivity_tensor": [[7.14, 0, 0], [0, 7.14, 0], [0, 0, 6.75]], "born_charges_e": [{"site": "Ca1", "mean": 2.39, "tensor": [[2.37, 0, 0], [0, 2.37, 0], [0, 0, 2.43]]}, {"site": "Ca2", "mean": 2.24, "tensor": [[2.37, 0, 0], [0, 2.37, 0], [0, 0, 1.98]]}, {"site": "Ca3", "mean": 2.28, "tensor": [[2.61, 0, 0], [0, 1.97, 0], [0, 0, 2.27]]}, {"site": "Sb", "mean": -2.9, "tensor": [[-2.95, 0, 0], [0, -2.95, 0], [0, 0, -2.79]]}, {"site": "P", "mean": -3.2, "tensor": [[-3.09, 0, 0], [0, -3.09, 0], [0, 0, -3.44]]}, {"site": "O", "mean": -3.09, "tensor": [[-3.26, 0, 0], [0, -3.26, 0], [0, 0, -2.73]]}], "infrared_active_frequencies_cm-1": [97, 111, 143, 147, 159, 173, 244, 255, 272, 339, 394], "permittivity_that_each_adds": [3.11, 2.44, 1.0, 0.24, 0.13, 3.39, 0.7, 0.31, 0.36, 0.4, 0.82], "other_optical_frequencies_cm-1": [142], "highest_polar_longitudinal_frequency_cm-1": 436}, "ground_state": {"method": "r²SCAN", "program": "dft", "energy_above_hull_meV_per_atom": 5, "magnetic_order": "none"}, "notes_on_the_results": {"notes": ["The k-mesh may be coarse for the vibrations. It wasn't refined further, since a small error in their forces would change the static permittivity by under 4%.", "Of the 12.9 that the ions add to the mean permittivity, 3.39 comes from the vibration at 173 cm⁻¹ (kinetic energy 54% P and 44% Ca), 3.11 from that at 97 cm⁻¹ (58% Ca and 41% Sb) and 2.44 from that at 111 cm⁻¹ (59% Ca and 29% P). The polar vibrations' mean frequency, weighted by what each adds and taken over inverse squares, is 132 cm⁻¹.", "The lowest optical vibration's kinetic energy is 58% Ca and 41% Sb, and the highest one's 77% O and 22% Ca."]}, "run_times": {"this_property": ["r²SCAN DFPT Γ-point phonons, permittivity and Born charges with their ground state (7 atoms, 100 k-points, 1,600-point k-mesh for the density and further k-points of its own for the field's response): 55 s on 16 vCPUs (AMD EPYC)."]}}